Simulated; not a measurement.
{"series": "an adatom's exchange into the top layer, as the crystal changes (dopant: Al; face: (001)-2×1; cover: none)", "what_changes": "the crystal", "about": "These values are gathered from the members' own records, and the series may have further members that aren't given here. A pair of members is compared in the methods that have both. The methods disagree on it if two put it in opposite orders, each by more than any stated margin, and it's otherwise too close to tell if one is within that margin. Signs are counted likewise. A percentage is null where the mean size is within the margin. Agreement between methods doesn't show that they're right.", "quantities": [{"quantity": "the reaction energy, in eV", "methods_and_checks": ["Plane-wave PAW DFT on slabs in the DFT code, with no zero-point terms. A learned potential proposed the structures, r²SCAN+rVV10 converged them, and any other method is a single point on those. This sort of step hasn't been checked against measurements. Where 17 of our saddles' energies from the gas were set against experiments, mostly for small molecules on silicon and metals, r²SCAN+rVV10 was off by 0.38 eV on average (70% of their mean size), and too low in 16. On the same structures the error was 0.30 eV (55%) in rev-vdW-DF2, 0.28 eV (51%) in RPBE. RPBE has no dispersion term, so can put a state that dispersion binds, as it does a large adsorbed molecule, far too high. The methods' agreement is therefore also counted without it."], "members": [{"member": "Ge", "r²SCAN+rVV10": -0.14, "HSE06-D3(BJ)": -0.16, "rev-vdW-DF2": -0.14, "RPBE": -0.17}, {"member": "Si", "note": "Its own record lists a doubt. ", "r²SCAN+rVV10": -0.1, "HSE06-D3(BJ)": -0.12, "rev-vdW-DF2": 0.01, "RPBE": 0.01}], "agreement": {"margin": 0.03, "all methods but RPBE": {"on_each_member's_sign": {"agree": 1, "disagree": 0, "too_close_to_tell": 1}, "on_each_pair's_order": {"agree": 1, "disagree": 0}}, "all methods": {"on_each_member's_sign": {"agree": 1, "disagree": 0, "too_close_to_tell": 1}, "on_each_pair's_order": {"agree": 1, "disagree": 0}}, "HSE06-D3(BJ) against r²SCAN+rVV10": {"on_each_member's_sign": {"agree": 2, "disagree": 0}, "on_each_pair's_order": {"agree": 1, "disagree": 0}, "mean_difference": -0.02, "mean_absolute_difference_as_percent_of_the_mean_size": 16.7, "mean_absolute_difference_in_changes_between_members_as_percent_of_their_mean_size": 0.0}, "rev-vdW-DF2 against r²SCAN+rVV10": {"on_each_member's_sign": {"agree": 1, "disagree": 0, "too_close_to_tell": 1}, "on_each_pair's_order": {"agree": 1, "disagree": 0}, "mean_difference": 0.055, "mean_absolute_difference_as_percent_of_the_mean_size": 45.8, "mean_absolute_difference_in_changes_between_members_as_percent_of_their_mean_size": 275.0}, "RPBE against r²SCAN+rVV10": {"on_each_member's_sign": {"agree": 1, "disagree": 0, "too_close_to_tell": 1}, "on_each_pair's_order": {"agree": 1, "disagree": 0}, "mean_difference": 0.04, "mean_absolute_difference_as_percent_of_the_mean_size": 58.3, "mean_absolute_difference_in_changes_between_members_as_percent_of_their_mean_size": 350.0}}}]}